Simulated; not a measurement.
{"formula": "BaOsCl6", "space_group": "R-3m", "property": "magnetic ordering temperature, exchange couplings and magnons", "method": {"name": "r²SCAN+rVV10 fit to collinear orders' energies, with a classical Monte Carlo", "program": "The DFT code and UppASD 6.0.2", "known_error": "On insulators in our tests, it came within a quarter of the measured ordering temperature for 8 of 17, and was mostly too high."}, "notes": ["The couplings are from the energies of collinear orders, with the relaxed crystal held. 14 runs were made, in cells of up to 32 atoms. The k-meshes have 24 to 50 points.", "The magnons are from linear spin-wave theory without anisotropy.", "The Curie–Weiss temperature is much rougher than an ordering temperature, and can have the wrong sign where couplings compete.", "A coupling's neighbours are the number of such pairs that an atom of its first site has, on average.", "With the same couplings, quantum spins S would have mean-field and Curie–Weiss temperatures (S + 1)/S times as large as these classical ones.", "The values leave out spin–orbit coupling.", "The remaining notes are on the crystal's structure and ground state.", "Without a U, the gap in r²SCAN+rVV10 of a compound with moments on an open d shell can be several times too narrow.", "With spin–orbit coupling a gap in r²SCAN+rVV10 is usually too narrow, so it needn't be nearer the real one than the gap without.", "The magnetic orders were compared without spin–orbit coupling, which is strong on Os, and can change which is lowest.", "r²SCAN+rVV10 can choose the wrong magnetic order, or give one to a crystal that really has none."], "caution": "The crystal's structure or ground state is in some doubt; see the notes after the results.", "structure": {"cell": {"a": 9.256, "c": 8.154}, "sites": [["Ba", "3a", 0, 0, 0], ["Os", "3b", 0, 0, 0.5], ["Cl", "18h", 0.1171, 0.8829, 0.669]], "relaxed_in": "r²SCAN+rVV10", "starting_structure": "a calculated one, made by putting other elements into a structure from the Materials Project or the Crystallography Open Database and relaxing it with the learned potential PET-OMat"}, "values": {"neel_temperature_K": 42, "mean_field_temperature_K": 61, "curie_weiss_temperature_K": -77, "model_keeps_the_order": true, "magnon_bandwidth_meV": 16, "fastest_magnon_speed_km_per_s": 8.8, "slowest_magnon_speed_km_per_s": 7.3, "mean_spins_with_what_they_induce_μB": {"Os": 2.0}, "chief_couplings": [{"pair": "Os–Os", "distance_Å": 6.0, "neighbours": 6, "spins": "opposed", "J_meV": -2.91}, {"pair": "Os–Os", "distance_Å": 7.62, "neighbours": 6, "spins": "parallel", "J_meV": -0.15}, {"pair": "Os–Os", "distance_Å": 8.15, "neighbours": 2, "spins": "opposed", "J_meV": -0.21}, {"pair": "Os–Os", "distance_Å": 9.26, "neighbours": 6, "spins": "parallel", "J_meV": -0.19}]}, "ground_state": {"method": "r²SCAN+rVV10", "program": "dft", "energy_above_hull_meV_per_atom": 19, "magnetic_order": "antiferromagnetic"}, "notes_on_the_results": {"notes": ["They are fitted to E = −Σ J e·e over pairs of unit vectors, so a positive J favours parallel spins. There are 4 couplings, out to 9.3 Å, which take in those of longer bonds. The fit misses the energies by 0.17 meV per spin, where those energies span 18 meV per spin.", "All of one atom's couplings add up to: Os +15.8 meV. In such a sum each counts as positive where it favours this order. In the model, parallel spins lie 18 meV per spin above this order, with the structure held.", "In the model this order is stable against every small turn, so no spiral, canting or other order lies lower.", "The remaining notes are on the crystal's structure and ground state.", "The crystal's strongest bonds, judged by their lengths, formed chains before its relaxation, and now form a three-dimensional network.", "By the formula's charges, its Os has four 5d electrons, and in an octahedron spin–orbit coupling usually leaves such an ion with no moment (J = 0). So the real crystal may well have no moments on Os, and no order of them. In our tests K₂OsBr₆ and Ba₂YIrO₆ kept their moments even with the coupling, though both are really non-magnetic (Warzanowski et al., doi:10.1103/PhysRevB.108.125120, 2023; and Hammerath et al., arXiv:1707.06027, 2017)."]}, "run_times": {"this_property": ["r²SCAN+rVV10 single point, 2 runs (16 atoms, 50 k-points, spin-polarised): 24 to 25 s each on 4 vCPUs (Intel Xeon).", "r²SCAN+rVV10 single point, 12 runs (spin-polarised): from 9 s (16 atoms, 48 k-points) to 50 s (32 atoms, 24 k-points) on 16 vCPUs (Intel Xeon), summing to 4.3 min.", "UppASD, classical Heisenberg Monte Carlo temperature scan with the model's ground state and spin waves (2 spins and 20 couplings per cell, supercells of some thousands of spins): 27 s on 16 vCPUs (AMD EPYC).", "Together these used 80 vCPU-minutes."]}}